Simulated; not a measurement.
{"formula": "C17H13FO4S", "space_group": "P-1", "property": "spin–orbit splittings at the band edges", "method": {"name": "r²SCAN with spin–orbit coupling", "program": "dft", "known_error": "In our tests on 11 semiconductors with no atom heavier than tellurium, r²SCAN's split-off energies were typically 5% under the measured ones (in Carrier and Wei, arXiv:cond-mat/0403409), while its gaps are usually too narrow, and its spin splittings have had only one test against measurement (Sakano et al., arXiv:1205.3005)."}, "notes": ["The bands, and so the gap, were made self-consistent with spin–orbit coupling, with no atom moved.", "The crystal has an inversion, which with time reversal keeps every level twofold, so no band's spins are split.", "Coordinates of k are in the reciprocal axes of the conventional cell.", "The remaining notes are on the crystal's structure and ground state.", "In a crystal of molecules, the gap in r²SCAN+rVV10 was typically 35 to 45% narrower than by G₀W₀ in our tests."], "structure": {"cell": {"a": 6.966, "b": 9.469, "c": 10.525, "alpha": 92.81, "beta": 96.46, "gamma": 104.61}, "sites": [["C", "2i", 0.0964, 0.3706, 0.3945], ["C", "2i", 0.1689, 0.748, 0.312], ["C", "2i", 0.1946, 0.0958, 0.8586], ["C", "2i", 0.2008, 0.7392, 0.1856], ["C", "2i", 0.2099, 0.0411, 0.7367], ["C", "2i", 0.2349, 0.6609, 0.9876], ["C", "2i", 0.229, 0.8902, 0.3692], ["C", "2i", 0.2437, 0.3592, 0.3013], ["C", "2i", 0.2529, 0.2456, 0.8875], ["C", "2i", 0.2797, 0.1358, 0.6436], ["C", "2i", 0.2894, 0.0765, 0.5158], ["C", "2i", 0.2865, 0.8613, 0.122], ["C", "2i", 0.3155, 0.0144, 0.3084], ["C", "2i", 0.3262, 0.3428, 0.7999], ["C", "2i", 0.3377, 0.2868, 0.6777], ["C", "2i", 0.3475, 0.0015, 0.179], ["C", "2i", 0.3537, 0.1337, 0.4053], ["H", "2i", 0.0394, 0.6104, 0.6564], ["H", "2i", 0.0504, 0.2691, 0.4407], ["H", "2i", 0.1001, 0.6546, 0.3612], ["H", "2i", 0.122, 0.6196, 0.905], ["H", "2i", 0.1608, 0.4598, 0.4689], ["H", "2i", 0.1405, 0.0232, 0.9304], ["H", "2i", 0.1706, 0.9238, 0.714], ["H", "2i", 0.1815, 0.2736, 0.2236], ["H", "2i", 0.3004, 0.4624, 0.2591], ["H", "2i", 0.3675, 0.6199, 0.9822], ["H", "2i", 0.3676, 0.46, 0.8239], ["H", "2i", 0.392, 0.3624, 0.6079], ["H", "2i", 0.4199, 0.094, 0.1299], ["O", "2i", 0.1512, 0.6167, 0.1027], ["O", "2i", 0.2121, 0.9278, 0.4933], ["O", "2i", 0.2924, 0.8172, -0.0031], ["O", "2i", 0.3982, 0.6853, 0.7215], ["S", "2i", 0.4678, 0.3173, 0.3799], ["F", "2i", 0.2364, 0.3, 1.006]], "relaxed_in": "r²SCAN+rVV10", "starting_structure": "a measured one from the Crystallography Open Database"}, "values": {"r²SCAN_gap_without_the_coupling_eV": 2.22, "r²SCAN_gap_with_the_coupling_eV": 2.22, "valence_top_at": "zone-boundary point k = (0.5, −0.5, 0)", "conduction_bottom_at": "Γ", "valence_spin_splitting_meV": 0, "valence_spin_splitting_coefficient_α_eV_Å": 0, "conduction_spin_splitting_meV": 0, "conduction_spin_splitting_coefficient_α_eV_Å": 0}, "ground_state": {"method": "r²SCAN+rVV10", "program": "dft", "energy_above_hull_meV_per_atom": 278, "magnetic_order": "none"}, "notes_on_the_results": {"notes": ["Without the coupling, neither edge is a threefold level that lies clear of the other bands, so no split-off energy is given.", "The remaining notes are on the crystal's structure and ground state.", "Its volume ends 5% smaller than in the measured structure from which it began. The calculation leaves out thermal and zero-point expansion."]}, "run_times": {"this_property": ["r²SCAN single point, 2 runs (72 atoms): 22 s (18 k-points) and 52 s (72 k-points) on 16 vCPUs (Intel Xeon).", "r²SCAN single point with band energies, 3 runs (72 atoms, 18 k-points): from 21 s (bands at 30 k-points) to 54 s (bands at 95 k-points) on 16 vCPUs (Intel Xeon), summing to 98 s.", "r²SCAN+SOC single point with band energies (72 atoms, 18 k-points, with a search for the band edges over many further k-points): 31 s on 16 vCPUs (Intel Xeon).", "Together these used 54 vCPU-minutes."]}}